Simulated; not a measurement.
{"formula": "ZrNi2Si2", "space_group": "I4/mmm", "property": "surface energy and work function", "of": {"face": "(0 0 1)", "termination": "half a plane of Zr, with Si at 1.16 Å beneath it as cut"}, "method": {"name": "r²SCAN on a slab", "program": "dft", "known_error": "In our r²SCAN tests, work functions were 0.2 eV too low on average and up to 0.7 (37 faces of 16 crystals), and five elements' mean surface energies within 21% of measurement; compounds' are untested."}, "notes": ["The slab has no spin, so any moment that Ni would take up at the face is left out.", "The surface stress is rough: in our test on one face of a metal, it went from 0.8 to 1.9 N/m with the mesh and the thickness.", "The cut leaves half of one plane on each side, and a face that ends in a whole plane can have very different values.", "The cut breaks 28.4 Zr–Ni (3.05 Å), 28.4 Zr–Si (2.90 Å), 7.1 Si–Si (2.33 Å) and 7.1 Zr–Zr (3.75 Å) bonds per nm², for the two new faces together.", "The slab is bare and stoichiometric. A learned potential (PET-OMat) chose its cut and starting positions, from which r²SCAN relaxed it. A reconstruction may have been missed, and no other thickness was tried."], "structure": {"cell": {"a": 3.752, "c": 9.636}, "sites": [["Zr", "2a", 0, 0, 0], ["Ni", "4d", 0, 0.5, 0.25], ["Si", "4e", 0, 0, 0.3792]], "relaxed_in": "r²SCAN", "starting_structure": "a measured one from the Crystallography Open Database", "slab": {"atoms": 30, "thickness_A": 14.5, "surface_cell": {"a": 3.75, "b": 7.5, "gamma": 90.0}}}, "values": {"surface_energy_J_per_m2": 2.32, "work_function_eV": 3.41, "tensile_surface_stress_averaged_over_directions_N_per_m": 1.4, "outer_atoms_move_out_from_slab_middle_A": {"Zr": -0.4}}, "ground_state": {"method": "r²SCAN", "program": "dft", "energy_above_hull_meV_per_atom": 0, "magnetic_order": "none"}, "notes_on_the_results": {"notes": ["Another cut of this face gives 2.28 J/m², as the mean of its two sides."]}, "run_times": {"this_property": ["The learned potential PET-OMat, first guess at the structure, which DFT may not use (5 atoms): 8 s on 4 vCPUs (AMD EPYC).", "The learned potential PET-OMat, screening and relaxations of candidate slabs, 3 runs (at most 112 atoms): from 23 s (1 face) to 2.1 min (13 faces) on 16 vCPUs (Intel Xeon), summing to 2.9 min.", "r²SCAN relaxation in a fixed cell (30 atoms, 50 k-points, cell with vacuum, 5 steps): 4 s on one H100 GPU.", "r²SCAN relaxation in a fixed cell, 4 runs (cell with vacuum, 5 steps): from 16 s (15 atoms, 100 k-points) to 58 s (40 atoms, 40 k-points) on 16 vCPUs (AMD EPYC), summing to 2.4 min.", "r²SCAN single point (30 atoms, 120 k-points, cell with vacuum): 4 s on one H100 GPU.", "r²SCAN single point, 4 runs: from 29 s (15 atoms, 225 k-points, cell with vacuum) to 47 s (5 atoms, 4,275 k-points) on 4 vCPUs (AMD EPYC), summing to 2.7 min.", "r²SCAN single point, 5 runs: from 26 s (10 atoms, 1,710 k-points) to 59 s (30 atoms, 120 k-points, cell with vacuum) on 16 vCPUs (AMD EPYC), summing to 3.5 min.", "Together these used 2.5 vCPU-hours and 9 s of an H100.", "These runs were for 5 cuts of its faces together."]}}